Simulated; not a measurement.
{"series": "Permittivity and gap: perovskite KTaO₃, as a (111) film under biaxial strain", "what_changes": "the strain", "about": "These values are gathered from the members' own records, and the series may have further members that aren't given here. A pair of members is compared in the methods that have both. The methods disagree on it if two put it in opposite orders, each by more than any stated margin, and it's otherwise too close to tell if one is within that margin. Signs are counted likewise. A percentage is null where the mean size is within the margin. Agreement between methods doesn't show that they're right.", "quantities": [{"quantity": "1000 over the static permittivity normal to the film", "methods_and_checks": ["DFT in VASP at 0 K, in small ordered cells, from structures that the learned potential PET-MAD proposed. Each functional has its own relaxations. A ferroelectric cell's permittivity is that of one frozen domain. So a dopant or strain that makes it more polar can lower it here, and yet raise it at room temperature, by bringing the Curie point nearer. No such permittivity has a check against measurements. Of the checks against measurements that bear on such cells, r²SCAN+rVV10 passed 2 and missed 3, as the members' records say. "]}, {"quantity": "1000 over the mean static permittivity", "methods_and_checks": ["DFT in VASP at 0 K, in small ordered cells, from structures that the learned potential PET-MAD proposed. Each functional has its own relaxations. A ferroelectric cell's permittivity is that of one frozen domain. So a dopant or strain that makes it more polar can lower it here, and yet raise it at room temperature, by bringing the Curie point nearer. No such permittivity has a check against measurements. Of the checks against measurements that bear on such cells, r²SCAN+rVV10 passed 2 and missed 3, as the members' records say. "]}, {"quantity": "the permittivity between fields of ±1 MV/cm normal to the film", "methods_and_checks": ["DFT in VASP at 0 K, in small ordered cells, from structures that the learned potential PET-MAD proposed. Each functional has its own relaxations. Of the checks against measurements that bear on such cells, r²SCAN+rVV10 passed none and missed 1, as the members' records say."]}, {"quantity": "the gap, in eV", "methods_and_checks": ["DFT in VASP at 0 K, in small ordered cells, from structures that the learned potential PET-MAD proposed. Each functional has its own relaxations, but for the hybrids and any G₀W₀, which are on the r²SCAN+rVV10 structures. Of the checks against measurements that bear on such cells, HSE06 passed 1 and missed none, as the members' records say."], "agreement": {"margin": 0.02, "all methods": {"on_each_pair's_order": {"agree": 0, "disagree": 0, "too_close_to_tell": 3}}, "PBEsol against r²SCAN+rVV10": {"on_each_pair's_order": {"agree": 0, "disagree": 0, "too_close_to_tell": 3}, "mean_difference": -0.49, "mean_absolute_difference_as_percent_of_the_mean_size": 18.8}, "HSE06 against r²SCAN+rVV10": {"on_each_pair's_order": {"agree": 2, "disagree": 0, "too_close_to_tell": 1}, "mean_difference": 0.96, "mean_absolute_difference_as_percent_of_the_mean_size": 36.8}, "dielectric-dependent hybrid against r²SCAN+rVV10": {"on_each_pair's_order": {"agree": 1, "disagree": 0, "too_close_to_tell": 2}, "mean_difference": 1.15, "mean_absolute_difference_as_percent_of_the_mean_size": 44.2}}}]}